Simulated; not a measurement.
{"formula": "Yb(OH)2Cl", "space_group": "P2_1/m", "property": "lattice thermal conductivity", "of": {"temperature_K": 600}, "method": {"name": "the phonons' Boltzmann equation with three-phonon, four-phonon and isotope scattering but none by spins, and wave-like tunnelling between branches, on forces from r²SCAN+rVV10", "program": "The DFT code, phono3py 4.13 and FourPhonon 1.3, with our own scripts for the force constants", "known_error": "In our tests near 300 K, some in PBEsol, crystals that were too anharmonic for this method or had imaginary modes came out at 0.3 to 4 times the measured value."}, "notes": ["The forces are those of the antiferromagnetic state that was calculated, at 0 K. Heat that the spins carry is left out, and so is their scattering of phonons. That scattering would lower the lattice's part, above all where the spins are disordered. In our test at 300 K, MnF₂, MnO and MnTe, and NiO and Fe₂O₃ with a U, came out at 0.7 to 1.4 times their measured conductivities, but Cr₂O₃ at 3.4 times.", "Wavevectors q are in the reciprocal axes of the conventional cell.", "The values leave out spin–orbit coupling.", "The remaining notes are on the crystal's structure and ground state.", "r²SCAN binds trivalent Yb too weakly, by about 0.6 eV for each Yb atom beyond its usual error, and divalent YbCl₂ by 0.4, in our tests against measurement. It also puts Yb's filled 4f levels too high, which narrows the gap of a compound of divalent Yb or closes it.", "Beside the open 4f shell of trivalent Ce, Eu or Yb, the gap in r²SCAN+rVV10 usually opens at the 4f levels, and was 4 to 8 times too narrow in our tests on five oxides.", "r²SCAN+rVV10 can choose the wrong magnetic order, or give one to a crystal that really has none."], "caution": "Some of these results are doubtful; see the notes after them.", "structure": {"cell": {"a": 6.097, "b": 3.532, "c": 6.545, "beta": 105.83}, "sites": [["Yb", "2e", 0.2162, 0.25, 0.3903], ["O", "2e", 0.0492, 0.25, 0.6628], ["O", "2e", 0.6062, 0.25, 0.4104], ["H", "2e", 0.1424, 0.25, 0.8087], ["H", "2e", 0.6257, 0.25, 0.2683], ["Cl", "2e", 0.7269, 0.25, 0.925]], "relaxed_in": "r²SCAN+rVV10", "starting_structure": "a measured one from the Crystallography Open Database"}, "values": {"conductivity_W_per_m_K": null}, "ground_state": {"method": "r²SCAN+rVV10", "program": "dft", "energy_above_hull_meV_per_atom": 0, "magnetic_order": "antiferromagnetic"}, "notes_on_the_results": {"notes": ["The conductivity isn't settled, since the calculation gives its phonons a mean width of 23.4% of their frequencies, counting none as over 100%, which is too wide for the method, whose limit is 8%. That width may be the method's error, since the crystal has stiff bonds, with phonons up to 3710 cm⁻¹, and where such bonds swing, as in a molecular ion, this method can overstate four-phonon scattering. Without four-phonon scattering, whose calculated rates are unsure once they are so high, the mean width would be 3.5%. The fitted force constants give no imaginary phonon.", "Much of the heat would pass by tunnelling between modes, which this method overestimates in a crystal of weakly bound layers, chains or molecules. The solution itself came to 2.72 W/(m K), as a mean over directions. That and the figures below may be far off, and count as no values. In our tests, crystals that were too anharmonic mostly came out at 0.4 to 0.9 times their measured conductivities, but CuI at 4 times. The force constants were fitted to the forces in 118 randomly displaced supercells, with Born charges found by perturbation theory with PBEsol+U, on the crystal as relaxed in that, with a U of 5.4 eV on Yb.", "By direction, the solution came to 2.41 W/(m K) along a, 3.37 along b and 2.52 along c, and its principal values are 2.13, 2.66 and 3.37. The lowest lies 31° from the normal to b and c. The lowest isn't settled, since much of it is tunnelling between modes, which this method overestimates across weakly bound layers or chains.", "The heat capacity is 2.98 MJ/(m³ K). In displacements as large as classical thermal motion's, the cubic forces are 25% of the harmonic ones. The strongest bonds set that figure, which says little of a loosely held atom. Over all the modes, most of which carry little heat, the phonons' widths are on average 23.4% of their frequencies, and would be 3.5% without four-phonon scattering. Four-phonon collisions make 20% of the scattering of those that carry the heat.", "Half of the heat is carried by phonons below 54 cm⁻¹, and nine tenths below 162, in a spectrum that reaches 3710 and whose widest gap runs from 874 to 3666. Half is carried by free paths of over 9.4 nm, in modes that hold 1.0% of the heat capacity. Half is carried by phonons that are faster than 2.2 km/s, and half by those that live longer than 3.8 ps. These medians follow whichever modes still carry the heat, so more scattering can raise them.", "By frequency, in steps of 50 cm⁻¹ from zero, the shares of the heat are 45, 26, 16, 6, 0, 1 and 2%, with 4% above 350. By branch, counted from the lowest at each wavevector, the first 6 carry 20, 21, 29, 5, 5 and 3%, and the other 30 together 16%.", "These are the 8 modes with the largest shares of the heat on this mesh of 637 wavevectors, each with its number of equivalent wavevectors, its frequency, speed and lifetime, and their joint share: branch 3 at q = (0, 1/13, 0), ×2, 38 cm⁻¹, 5.1 km/s, 22 ps, 5.0%; branch 3 at q = (1/7, 0, 0), ×2, 33 cm⁻¹, 4.1 km/s, 16 ps, 2.7%; branch 3 at q = (0, 0, 1/7), ×2, 30 cm⁻¹, 3.7 km/s, 21 ps, 2.6%; branch 1 at q = (0, 0, 1/7), ×2, 14 cm⁻¹, 2.0 km/s, 63 ps, 2.4%; branch 3 at q = (1/7, 1/13, 0), ×4, 52 cm⁻¹, 4.5 km/s, 6.1 ps, 2.0%; branch 3 at q = (1/7, 0, −1/7), ×2, 41 cm⁻¹, 4.1 km/s, 12 ps, 1.9%; branch 3 at q = (0, 1/13, 1/7), ×4, 45 cm⁻¹, 4.2 km/s, 6.8 ps, 1.9%; branch 1 at q = (0, 1/13, 1/7), ×4, 24 cm⁻¹, 2.7 km/s, 16 ps, 1.7%. The modes nearest Γ also stand for the longer waves that the mesh misses, so their shares, and those of the lowest frequencies, depend on the mesh. The four-phonon rates are sampled at random, so the lifetime and share of a mode that is scattered mostly that way can be far off.", "It would be 27% higher without four-phonon scattering, the same with one isotope of each element, and 1% lower by relaxation times, which treat every collision as resisting the flow. Tunnelling between modes gives 29% of it, or 0.78 W/(m K), which is left out of the shares of the heat above. Our own correction for the longest sound waves, which phono3py's mesh samples poorly, gives 10% of the conductivity. In grains of 100 nm, whose walls scatter every phonon, it is 2.36 W/(m K), or 87% as much. That includes 0.78 W/(m K) of tunnelling, which was calculated again with the walls' scattering added to the modes' widths. Of the heat in those grains, tunnelling aside, half is carried below 65 cm⁻¹ and nine tenths below 172, and the lowest three branches carry 65%. Tunnelling isn't calculated again for the mean values without four-phonon scattering and with one isotope of each element, but is held at 0.78 W/(m K).", "By the fitted force constants, the lowest optical mode at Γ is 103 cm⁻¹, moving the atoms mostly along c, with 92% of its kinetic energy on Yb; and the lowest mode of the waves that double the cell, at q = (0, 0, 1/2), is 33 cm⁻¹, moving the atoms mostly along a, with 83% of its kinetic energy on Yb and 13% on O. Under 40 cm⁻¹ the fit can be off by tens of cm⁻¹, and can hide a weak instability. A mode can be low because its atoms are heavy, so these shares needn't show which atom is held most loosely.", "At 600 K its phonons are strongly damped. Heat then also shifts their frequencies, which is left out, and can change the value by a third or more. The widths and the four-phonon share may be too high, and the conductivity too low, since the crystal has stiff bonds, with phonons up to 3710 cm⁻¹, and where such bonds swing, as in a molecular ion, this method can overstate four-phonon scattering. Hydrogen's zero-point motion is large, and its effect on the force constants is left out. In our test, r²SCAN gave LiH 1.5 times its measured conductivity, and NaH 3 times a pressed pellet's.", "Its harmonic spectrum, by frozen waves, isn't settled, since shifts of the atoms by about 0.003 Å changed the energy or the moments by more than harmonic forces allow. So its stability isn't known, and the same may have spoilt the numbers here."]}, "run_times": {"this_property": ["Drawing of randomly displaced supercells: 2 s on 4 vCPUs (AMD EPYC).", "r²SCAN+rVV10 single point, 122 runs (spin-polarised): from 15 s (36 atoms, 18 k-points) to 81 s (60 atoms, 32 k-points) on 16 vCPUs (AMD EPYC), summing to 64 min.", "PBEsol+U single point, 4 runs (12 atoms, spin-polarised): from 9 s (36 k-points, light settings) to 35 s (72 k-points) on 4 vCPUs (AMD EPYC), summing to 72 s.", "PBEsol+U search for the lowest filling of the orbitals, 2 runs (12 atoms, 16 k-points, spin-polarised, light settings): 6 to 24 s each on 4 vCPUs (AMD EPYC).", "PBEsol+U relaxation, 2 runs (12 atoms, spin-polarised): 43 s (294 k-points, 2 steps) and 72 s (72 k-points, 12 steps) on 16 vCPUs (AMD EPYC).", "PBEsol+U single point with band energies, 2 runs (12 atoms, 294 k-points, spin-polarised): 22 s (bands at 138 k-points) and 25 s (bands at 10 k-points) on 16 vCPUs (AMD EPYC).", "PBEsol+U DFPT permittivity and Born charges with their ground state (12 atoms, 160 k-points, 640-point k-mesh for the field's response in a reduced basis, 896-point k-mesh for the sum of the electric susceptibility, spin-polarised): 3.6 min on 16 vCPUs (AMD EPYC).", "phono3py and FourPhonon, phonon Boltzmann transport with three-phonon scattering and randomly sampled four-phonon processes, after a fit of force constants to given forces (12 atoms, 637 three-phonon q-points): 4.1 min on 16 vCPUs (Intel Xeon).", "Together these used 20 vCPU-hours."]}}